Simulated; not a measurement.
{"material": "amorphous Ge₁₄Sb₁₁Te₇₅", "family": "selector and phase-change alloys", "design": {"base": "Te", "second": "Sb", "second_percent": 11, "third": "Ge", "third_percent": 14, "fourth": null, "fourth_percent": 0}, "nominal_atomic_percent": {"Ge": 14.0, "Sb": 11.0, "Te": 75.0}, "method": "One cell of this glass, which learned potentials quenched from the melt and DFT then relaxed. One cell's values scatter about the glass's. The melts were cooled under a load, which was chosen to bring six trial glasses near their measured densities. So fast a quench leaves more disorder than a real glass has, and the composition may really crystallise or unmix. VASP then calculated the cells in r²SCAN+rVV10 at one k-point, without spin. A cell counts as relaxed if no force is over 0.15 eV/Å. A learned potential proposes how the ions follow a strain or a field, and directions in which it slides are pinned. That can leave one cell's modulus a fifth too high. The moduli are Voigt's averages, an upper bound. Neighbours are counted within 0.4 Å of the sum of their covalent radii but not across four-membered rings, and their means are over the atoms. The mean bond length averages each kind of bond's median. The formation energy is from the elements' crystals and molecules, whose runs had their own cutoff and k-meshes, with no correction. The electrons' responses are plain r²SCAN's. The spectrum is of independent electrons on a finer mesh, with the empty bands raised by HSE06's shift. Tauc's line is fitted where α is 100,000 to 400,000 per cm. The index is at 1550 nm, from that spectrum alone. The index leaves out the defects' absorption, below the Tauc gap or under 0.25 eV in r²SCAN. A nearly gapless cell's index can be a fifth from the others'.", "check_against_measurements": {"summary": "Against measurements on chalcogenide films and glasses, this method's mean error, and its root-mean-square error in a change, were: density 3% low and 4% (32 cases, and 1 with no value); Young's modulus 14% low and 20% (32 cases); index 7% high and 11% (18 cases); dielectric constant κ 4% high and 24% (8 cases, and 2 with no value); Tauc gap 22% low and 29% (27 cases). Over amorphous materials of all sorts, they were 1% high and 2% for 50 bond lengths, and 1% high and 13% for 53 coordination numbers. Between like materials the Tauc gap did no better than predicting no change. There were too few cases to judge dielectric constant κ. No formation energy or thermal conductivity was compared.", "properties": {"density": {"bar": "met", "least_change_taken_as_resolved": "10%"}, "Young's modulus": {"bar": "missed, with an error in a change of 20%, against a bar of 13% and 44% for predicting no change", "least_change_taken_as_resolved": "22%"}, "refractive index": {"bar": "missed, with an error in a change of 11%, against a bar of 3.5% and 22% for predicting no change", "least_change_taken_as_resolved": "13%"}, "mean bond length": {"bar": "missed, with an error in a change of 2.7% among films, against a bar of 2% and 22% for predicting no change", "least_change_taken_as_resolved": "4%"}, "mean coordination number": {"bar": "missed, with an error in a change of 13% (15% among films), against a bar of 10% and 69% for predicting no change", "least_change_taken_as_resolved": "17%"}}, "failed": {"Tauc gap, between like materials": "an error in a change of 29%, against a bar of 9% and 24% for predicting no change"}}, "atoms_in_the_cell": {"Ge": 14, "Sb": 10, "Te": 74}, "density_g_per_cm3": 5.613, "youngs_modulus_gpa": 21.099, "mean_coordination": 2.551, "mean_bond_length_angstrom": 2.776, "formation_energy_ev_per_atom": 0.053, "bulk_modulus_gpa": 16.808, "shear_modulus_gpa": 8.173, "failures": [], "structure_from_the_learned_potential": {"cubic_cell_side_angstrom": 14.888, "positions_angstrom": {"Ge": [[12.775, 11.947, 11.258], [9.147, 6.963, 1.558], [5.611, 11.415, 13.161], [6.755, 6.629, 14.201], [1.116, 5.233, 4.716], [3.611, 6.723, 7.001], [7.753, 10.503, 1.173], [6.359, 10.108, 9.107], [8.558, 5.423, 8.672], [11.528, 14.137, 1.72], [0.107, 4.471, 7.826], [0.393, 0.608, 7.451], [8.474, 2.597, 11.16], [9.976, 3.097, 5.905]], "Sb": [[3.168, 8.823, 11.504], [0.712, 7.251, 14.465], [1.517, 3.158, 14.384], [4.847, 12.797, 6.484], [10.784, 3.326, 2.459], [14.472, 12.046, 0.668], [3.102, 14.129, 0.063], [7.077, 8.395, 5.566], [1.328, 14.193, 3.327], [9.549, 14.176, 11.616]], "Te": [[0.602, 1.507, 5.039], [13.704, 9.349, 1.173], [3.794, 3.117, 1.756], [7.593, 10.944, 11.552], [9.25, 14.023, 2.999], [3.565, 1.812, 12.912], [6.822, 14.029, 10.522], [11.949, 2.036, 4.669], [0.288, 12.096, 10.154], [0.709, 5.975, 9.929], [6.5, 1.583, 4.71], [0.236, 2.998, 11.743], [7.642, 12.561, 7.854], [3.828, 11.171, 9.831], [10.041, 10.886, 2.345], [13.8, 5.291, 0.568], [5.739, 7.696, 10.759], [6.444, 3.956, 7.781], [2.298, 11.768, 1.577], [2.976, 6.533, 1.092], [4.271, 0.34, 2.519], [6.397, 6.793, 2.035], [2.806, 5.725, 13.128], [4.705, 9.439, 6.717], [8.319, 1.284, 6.844], [11.148, 12.259, 14.8], [10.354, 7.538, 5.39], [12.389, 3.636, 11.986], [5.675, 12.582, 3.8], [2.464, 4.02, 6.688], [8.649, 8.688, 14.353], [12.519, 14.082, 12.733], [8.842, 4.86, 14.847], [0.516, 3.737, 2.714], [5.799, 9.535, 2.718], [5.624, 5.59, 5.554], [13.209, 9.705, 12.502], [6.788, 12.722, 0.198], [0.449, 0.016, 11.136], [0.972, 10.907, 12.755], [1.283, 8.138, 8.355], [13.465, 9.39, 8.044], [11.771, 6.942, 3.043], [4.522, 5.536, 9.46], [13.784, 5.805, 5.948], [14.011, 13.124, 7.348], [12.04, 7.478, 9.291], [2.41, 0.495, 9.132], [13.952, 8.952, 3.935], [11.357, 13.776, 7.809], [4.425, 0.733, 6.487], [13.391, 12.937, 3.243], [12.591, 6.164, 12.956], [13.584, 2.355, 8.435], [8.402, 8.013, 8.128], [3.78, 12.958, 12.08], [10.507, 8.859, 11.166], [8.448, 1.704, 2.242], [10.806, 11.504, 9.586], [11.021, 10.258, 5.928], [8.664, 5.197, 11.289], [2.728, 7.172, 4.098], [6.118, 1.877, 10.28], [5.597, 2.926, 14.49], [8.834, 4.833, 4.382], [1.674, 9.929, 4.856], [4.382, 9.317, 14.036], [8.364, 11.16, 5.443], [10.245, 1.309, 9.712], [8.874, 1.403, 13.403], [10.851, 4.337, 8.008], [1.912, 12.673, 5.76], [12.233, 1.456, 0.624], [0.561, 0.43, 0.403]]}}, "structure_relaxed_by_dft": {"cubic_cell_side_angstrom": 15.117, "positions_angstrom": {"Ge": [[12.964, 12.057, 11.447], [9.271, 7.275, 1.248], [5.733, 11.615, 13.3], [6.687, 5.868, 14.611], [1.156, 5.334, 4.742], [3.66, 6.581, 7.43], [7.943, 10.844, 1.228], [6.383, 10.006, 9.348], [8.572, 5.373, 8.85], [11.645, 14.566, 1.619], [15.108, 4.357, 7.771], [0.332, 0.45, 7.483], [8.618, 2.593, 11.478], [10.124, 3.192, 6.059]], "Sb": [[3.124, 8.91, 11.679], [0.748, 7.755, 14.864], [1.659, 3.258, 14.418], [5.073, 12.725, 6.485], [11.069, 3.427, 2.601], [14.583, 12.342, 0.665], [3.307, 14.438, 0.095], [7.076, 8.33, 5.672], [1.274, 14.466, 3.342], [9.716, 14.409, 11.921]], "Te": [[0.593, 1.459, 5.129], [14.082, 9.726, 1.652], [3.34, 3.31, 2.053], [7.685, 11.146, 11.649], [9.353, 14.416, 2.896], [4.122, 2.464, 13.252], [7.085, 14.116, 10.612], [12.07, 2.019, 4.854], [0.27, 12.151, 10.319], [0.58, 5.936, 9.813], [6.645, 1.321, 4.732], [0.678, 2.889, 11.661], [7.739, 12.445, 7.813], [3.907, 11.33, 9.993], [10.187, 11.41, 2.446], [13.665, 6.02, 0.309], [5.693, 7.625, 11.033], [6.503, 3.738, 8.001], [2.291, 12.114, 1.406], [2.943, 6.712, 1.194], [4.099, 0.609, 2.674], [6.818, 6.882, 2.153], [2.462, 6.174, 13.2], [4.711, 9.396, 6.834], [8.388, 1.423, 6.963], [11.334, 12.563, 15.025], [10.337, 7.504, 5.394], [13.102, 3.349, 12.253], [5.765, 12.716, 3.721], [2.436, 4.07, 6.719], [8.833, 9.133, 14.557], [12.829, 14.24, 12.888], [9.328, 5.077, 14.973], [0.573, 3.787, 2.759], [5.987, 9.868, 2.796], [5.548, 5.525, 5.791], [13.385, 9.764, 12.667], [6.898, 12.986, 0.107], [0.553, 14.967, 11.169], [0.948, 11.058, 12.921], [1.228, 8.059, 8.221], [13.652, 9.452, 8.21], [11.405, 7.419, 2.833], [4.595, 5.384, 9.733], [13.968, 5.767, 5.884], [14.226, 13.22, 7.453], [12.076, 7.581, 9.396], [2.414, 0.368, 9.105], [14.208, 9.899, 4.42], [11.695, 14.103, 8.276], [4.797, 0.466, 6.751], [13.492, 13.371, 3.17], [13.009, 6.029, 12.737], [13.755, 2.208, 8.481], [8.389, 7.951, 8.238], [3.862, 13.1, 12.202], [10.663, 9.05, 11.327], [8.632, 1.989, 2.338], [10.968, 11.712, 9.773], [11.138, 10.223, 6.244], [8.72, 5.23, 11.476], [2.743, 7.277, 4.018], [6.322, 1.773, 10.44], [5.901, 3.261, 0.108], [8.885, 4.894, 4.578], [1.822, 10.22, 4.96], [4.573, 9.429, 14.084], [8.53, 11.021, 5.49], [10.474, 1.355, 10.098], [8.816, 1.306, 13.724], [10.937, 4.353, 8.246], [1.935, 12.929, 5.713], [12.408, 1.7, 0.644], [0.789, 0.565, 0.179]]}}, "run_times": ["melt and quench on a learned NEP in LAMMPS, and an anneal on PET-MAD-S 1.6, 6 runs (97 to 102 atoms): 942 to 1,255 s each on 4 vCPUs (AMD EPYC).", "r²SCAN+rVV10 relaxation in VASP, 6 runs (97 to 102 atoms): 787 to 1,728 s each on 16 vCPUs (AMD EPYC, Intel Xeon).", "r²SCAN response to a field in VASP, with no result, 2 runs: 114 to 146 s each on 16 vCPUs (AMD EPYC).", "r²SCAN+rVV10 elastic constants in VASP, 6 runs (97 to 102 atoms): 1,024 to 1,544 s each on 16 vCPUs (AMD EPYC, Intel Xeon).", "HSE06 levels in VASP, 4 runs (97 to 102 atoms): 205 to 317 s each on 16 vCPUs (AMD EPYC, Intel Xeon).", "r²SCAN optical spectrum in VASP, 4 runs (97 to 102 atoms): 697 to 1,014 s each on 16 vCPUs (AMD EPYC).", "r²SCAN response to a field in VASP, 2 runs (98 to 102 atoms): 1,754 to 4,605 s each on 16 vCPUs (AMD EPYC, Intel Xeon).", "r²SCAN+rVV10 force constants in VASP, 2 runs (98 to 102 atoms): 710 to 1,046 s each on 16 vCPUs (AMD EPYC, Intel Xeon)."]}